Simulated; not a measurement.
{"material": "amorphous SiO₂/largely crystalline HfO₂ with an oxide layer of 50% Ag and 50% V", "family": "dipole layers between amorphous silica and largely crystalline hafnia", "design": {"dopant": "Ag", "codopant": "V", "share": 50}, "added_cations_1e14_per_cm2": {"Ag": 3.63, "V": 3.63}, "method": "Learned potentials made this structure. NEP89 quenched the two films, and PET-MAD relaxed them, and then, with every mass set to 25 u, melted the middle of the stack at 5000 K, held it at 3200 K for 4.5 ps, cooled it to 1400 K in 9 ps and then to 100 K, and relaxed it. r²SCAN at 500 eV (PAW, Γ point, dipole correction) then relaxed it for up to 12 steps, towards 0.12 eV/Å. Atoms tagged 0 stayed where the potentials put them, and those tagged 2 moved as one body. The undoped stacks' and crystalline oxides' values were calculated beforehand in the DFT code, with the same PAW files. A threshold shift is the vacuum step of a blank, which is the same stack with a layer of HfO₂, less this stack's.", "check_against_measurements": "This method missed its check: for six elements, differences between mean shifts were 0.32 V off, where 0.25 was allowed and predicting no change gives 0.44. That supports a large change's direction, and not its size. The other quantities are unchecked. No measured shift was compared for Ag. No measured shift was compared for V.", "limits": "There is no silicon channel, gate metal or fixed charge, and the layer was put at the interface by hand. The potentials have no explicit long-range electrostatics. PET-MAD's energies favour large dipoles more than r²SCAN's do, so it probably exaggerates differences between layers. The slab's free faces can set its gap. The melt's height is fixed by an assumed volume for each oxide, which the added thickness mostly repeats.", "note": "This is one small glass. Its step scatters from glass to glass by 0.6 to 1.2 V, depending on the layer, so only the mean of many is a prediction. A state's shares are as the DFT code divides it among the atoms, and another division would give other shares.", "zero_of_the_shifts": "The blank only adds HfO₂ to HfO₂, which should shift nothing, yet its vacuum step lies 0.26 ± 0.05 V from that of the stack with no layer, for an unknown cause. So the zero of these shifts is unsure by about that much, and those from the blank were mostly more negative than the measured ones.", "threshold_shift_of_all_cells_V": {"mean": -0.588, "standard_error": 0.077, "cells": 123, "mean_from_the_stack_with_no_layer": -0.32}, "r2SCAN": {"vacuum_step_hafnia_less_silica_eV": -1.912, "slab_gap_eV": 1.706, "highest_filled_state_shares": {"O": 0.54, "Si": 0.03, "Hf": 0.01, "Ag": 0.41, "V": 0.02}, "lowest_empty_state_shares": {"O": 0.26, "Si": 0.0, "Hf": 0.03, "Ag": 0.02, "V": 0.69}, "threshold_shift_V": 0.087, "largest_force_left_eV_per_angstrom": 0.095, "dopants": {"Ag": {"effective_coordination_number": 3.24, "oxygen_bond_angstrom": 2.324, "share_of_its_oxygens_on_Si": 0.3, "share_of_its_oxygens_on_Hf": 0.5}, "V": {"effective_coordination_number": 3.64, "oxygen_bond_angstrom": 1.701, "share_of_its_oxygens_on_Si": 0.0, "share_of_its_oxygens_on_Hf": 0.57}}, "Si_O_Si_bridges": 47, "oxygens_on_one_Si": 2, "O_O_bonds": 0}, "structure_from_the_learned_potentials": {"cell_angstrom": [10.5, 10.5, 29.0], "elements": "O Si O O O O O O Si Si O O O Si O O O Si O O Si O O O Si Si O Si Si Si Si O O O O O O Si Si O Si O Si O O O O O Si Si O O O Si O O O Si O O Si O Si O O Si Si O O O O O Hf O O O Hf O O O O O O O O O Hf O Hf O O O O O O O Hf O O O O O Hf O Hf O O O Hf O Hf Hf Hf O O O Hf O Hf Hf O O O Hf Hf O Hf O Hf O O Hf O O O Hf O Hf Hf Hf O Hf O O O O O Ag O O O V O V Ag V O O O O V O Ag Ag", "tags": "11000011000111110101000110110001100010001001010111000100100101010110100021211122221122221212212211122111121222221212111121122122212211111212211111111111111111111111", "positions_angstrom": [[7.13, 2.541, 14.145], [0.801, 1.124, 9.187], [7.84, 9.416, 5.55], [8.157, 5.403, 7.339], [1.144, 0.239, 5.797], [3.814, 4.537, 5.537], [6.777, 8.722, 10.124], [6.934, 0.901, 9.533], [5.002, 1.686, 6.072], [2.759, 5.348, 6.5], [5.724, 2.92, 5.326], [4.773, 1.543, 12.115], [4.699, 10.279, 10.056], [4.556, 10.472, 11.697], [7.398, 5.587, 11.023], [5.79, 7.103, 12.096], [7.448, 3.324, 8.848], [8.95, 5.166, 11.203], [1.737, 1.59, 7.919], [3.113, 9.836, 12.098], [8.158, 5.497, 5.712], [0.932, 2.723, 5.599], [3.029, 6.828, 5.918], [9.414, 4.944, 9.651], [9.711, 8.121, 11.574], [9.995, 9.21, 8.602], [9.723, 8.509, 10.009], [1.376, 2.604, 11.707], [6.322, 9.556, 6.116], [4.019, 7.942, 6.534], [8.679, 4.283, 8.39], [5.103, 5.757, 9.922], [9.819, 6.492, 11.735], [1.177, 5.092, 6.399], [6.14, 9.698, 7.734], [0.122, 8.522, 5.554], [8.953, 3.861, 12.089], [4.744, 5.787, 8.396], [5.435, 4.437, 5.781], [9.903, 0.354, 8.652], [5.843, 5.646, 11.352], [5.652, 0.36, 5.456], [0.051, 3.935, 6.177], [5.137, 4.342, 12.063], [9.838, 3.474, 7.571], [5.156, 2.906, 9.933], [8.956, 8.503, 7.59], [1.512, 10.454, 10.102], [1.56, 10.169, 11.714], [6.232, 2.281, 8.942], [4.578, 7.365, 7.971], [5.369, 8.294, 5.702], [9.338, 4.465, 5.223], [6.676, 8.44, 11.747], [8.583, 6.984, 5.312], [2.973, 9.179, 6.444], [0.542, 2.351, 10.247], [1.333, 9.26, 6.401], [5.412, 1.902, 7.618], [2.881, 3.007, 11.197], [9.041, 8.372, 5.968], [5.804, 9.665, 12.368], [1.845, 1.586, 6.299], [8.244, 8.499, 12.226], [5.596, 4.886, 7.343], [4.47, 2.982, 11.392], [6.122, 9.959, 9.319], [3.397, 1.702, 5.89], [0.49, 8.99, 12.168], [3.217, 5.222, 8.083], [0.969, 8.95, 7.957], [6.674, 5.241, 5.082], [6.43, 7.714, 23.491], [6.569, 2.202, 16.773], [10.386, 5.976, 23.865], [9.336, 7.63, 18.126], [7.941, 9.309, 18.206], [1.558, 4.122, 18.531], [2.328, 9.472, 23.912], [5.133, 9.463, 23.861], [2.647, 4.216, 22.088], [10.427, 4.227, 21.901], [6.55, 2.283, 19.62], [4.074, 2.485, 20.264], [2.329, 5.966, 23.906], [7.902, 0.717, 22.1], [6.428, 0.715, 23.488], [7.574, 9.468, 23.918], [7.888, 5.982, 18.714], [10.433, 0.718, 21.904], [1.391, 7.41, 18.093], [10.378, 2.479, 23.855], [2.652, 0.717, 22.097], [4.298, 4.501, 18.086], [5.183, 7.708, 21.903], [7.905, 7.721, 22.107], [5.162, 0.778, 19.81], [9.577, 2.539, 20.156], [5.494, 6.101, 16.101], [5.176, 4.213, 21.895], [2.322, 2.471, 23.907], [8.592, 0.724, 18.613], [5.392, 4.137, 19.766], [9.229, 9.325, 20.194], [0.23, 8.113, 16.528], [10.435, 7.733, 21.912], [1.229, 9.508, 19.608], [7.899, 4.223, 22.095], [3.767, 5.966, 22.378], [7.57, 2.468, 23.906], [9.017, 5.971, 22.391], [1.179, 4.22, 23.485], [2.692, 5.803, 18.629], [5.182, 0.71, 21.9], [0.06, 6.801, 15.193], [5.132, 5.959, 23.857], [10.276, 0.59, 19.751], [0.755, 1.155, 15.27], [0.169, 7.721, 19.81], [5.379, 7.763, 19.778], [5.128, 2.466, 23.854], [0.755, 1.164, 18.094], [1.283, 6.052, 20.18], [1.185, 7.721, 23.495], [1.179, 0.72, 23.489], [9.251, 6.041, 20.254], [3.768, 9.467, 22.383], [7.574, 5.964, 23.916], [9.012, 2.472, 22.381], [6.499, 5.962, 20.162], [10.384, 9.479, 23.876], [3.763, 2.467, 22.377], [4.232, 0.325, 17.95], [0.967, 3.648, 12.797], [6.781, 7.583, 18.248], [2.76, 9.268, 18.222], [3.991, 5.838, 20.257], [6.425, 4.216, 23.483], [8.042, 2.687, 18.156], [9.021, 9.472, 22.395], [2.653, 7.719, 22.1], [0.096, 4.363, 19.786], [9.464, 9.765, 16.59], [6.686, 9.846, 16.734], [6.454, 9.639, 19.625], [6.836, 4.361, 18.249], [4.21, 8.966, 16.115], [0.518, 4.446, 16.384], [5.034, 0.821, 14.984], [1.648, 9.486, 16.615], [2.827, 5.679, 16.408], [5.073, 10.272, 16.403], [3.905, 7.628, 18.432], [10.379, 0.899, 16.569], [8.428, 1.974, 11.148], [5.924, 2.353, 15.205], [3.969, 9.506, 20.247], [9.296, 4.425, 18.221], [4.707, 3.638, 15.189], [9.273, 2.267, 16.506], [4.389, 4.986, 16.331], [1.232, 1.103, 12.388], [0.586, 5.377, 13.84], [9.536, 2.971, 14.146]]}, "structure_after_r2SCAN": {"cell_angstrom": [10.5, 10.5, 29.0], "elements": "O Si O O O O O O Si Si O O O Si O O O Si O O Si O O O Si Si O Si Si Si Si O O O O O O Si Si O Si O Si O O O O O Si Si O O O Si O O O Si O O Si O Si O O Si Si O O O O O Hf O O O Hf O O O O O O O O O Hf O Hf O O O O O O O Hf O O O O O Hf O Hf O O O Hf O Hf Hf Hf O O O Hf O Hf Hf O O O Hf Hf O Hf O Hf O O Hf O O O Hf O Hf Hf Hf O Hf O O O O O Ag O O O V O V Ag V O O O O V O Ag Ag", "tags": "11000011000111110101000110110001100010001001010111000100100101010110100021211122221122221212212211122111121222221212111121122122212211111212211111111111111111111111", "positions_angstrom": [[7.329, 2.256, 13.711], [0.792, 1.131, 9.184], [7.84, 9.416, 5.55], [8.157, 5.403, 7.339], [1.144, 0.239, 5.797], [3.814, 4.537, 5.537], [6.769, 8.711, 10.118], [6.923, 0.892, 9.549], [5.002, 1.686, 6.072], [2.759, 5.348, 6.5], [5.724, 2.92, 5.326], [4.793, 1.529, 12.112], [4.689, 10.261, 10.051], [4.553, 10.456, 11.687], [7.4, 5.46, 11.123], [5.804, 7.083, 12.087], [7.448, 3.324, 8.848], [8.987, 5.146, 11.228], [1.737, 1.59, 7.919], [3.108, 9.841, 12.1], [8.158, 5.497, 5.712], [0.932, 2.723, 5.599], [3.029, 6.828, 5.918], [9.39, 4.951, 9.658], [9.716, 8.112, 11.568], [9.995, 9.21, 8.602], [9.718, 8.504, 10.005], [1.382, 2.571, 11.673], [6.322, 9.556, 6.116], [4.019, 7.942, 6.534], [8.679, 4.283, 8.39], [5.148, 5.748, 9.911], [9.829, 6.491, 11.733], [1.177, 5.092, 6.399], [6.14, 9.698, 7.734], [0.122, 8.522, 5.554], [9.114, 3.855, 12.126], [4.744, 5.787, 8.396], [5.435, 4.437, 5.781], [9.903, 0.354, 8.652], [5.84, 5.617, 11.36], [5.652, 0.36, 5.456], [0.051, 3.935, 6.177], [5.076, 4.333, 12.059], [9.838, 3.474, 7.571], [5.186, 2.904, 9.939], [8.956, 8.503, 7.59], [1.52, 10.462, 10.091], [1.555, 10.165, 11.698], [6.247, 2.27, 8.935], [4.578, 7.365, 7.971], [5.369, 8.294, 5.702], [9.338, 4.465, 5.223], [6.679, 8.426, 11.736], [8.583, 6.984, 5.312], [2.973, 9.179, 6.444], [0.536, 2.36, 10.236], [1.333, 9.26, 6.401], [5.412, 1.902, 7.618], [2.884, 2.924, 11.12], [9.041, 8.372, 5.968], [5.802, 9.648, 12.359], [1.845, 1.586, 6.299], [8.242, 8.483, 12.219], [5.596, 4.886, 7.343], [4.458, 2.957, 11.372], [6.117, 9.954, 9.317], [3.397, 1.702, 5.89], [0.49, 8.988, 12.147], [3.217, 5.222, 8.083], [0.969, 8.95, 7.957], [6.674, 5.241, 5.082], [6.921, 7.549, 23.304], [7.066, 2.166, 16.401], [10.877, 5.81, 23.678], [9.841, 7.487, 17.904], [8.445, 9.179, 17.998], [2.007, 3.998, 18.275], [2.819, 9.306, 23.725], [5.624, 9.298, 23.674], [3.137, 4.051, 21.901], [10.918, 4.062, 21.715], [6.996, 2.106, 19.331], [4.555, 2.318, 20.079], [2.819, 5.801, 23.719], [8.393, 0.552, 21.914], [6.919, 0.55, 23.301], [8.065, 9.303, 23.731], [8.359, 5.818, 18.498], [10.924, 0.553, 21.718], [1.914, 7.308, 17.924], [10.869, 2.314, 23.669], [3.143, 0.551, 21.91], [4.746, 4.314, 17.881], [5.674, 7.543, 21.716], [8.396, 7.556, 21.92], [5.647, 0.617, 19.618], [10.075, 2.381, 20.027], [6.067, 5.83, 15.927], [5.667, 4.048, 21.708], [2.813, 2.306, 23.72], [9.046, 0.605, 18.442], [5.854, 3.977, 19.561], [9.684, 9.159, 19.999], [0.767, 8.073, 16.347], [10.926, 7.567, 21.725], [1.68, 9.363, 19.481], [8.39, 4.057, 21.908], [4.257, 5.8, 22.191], [8.06, 2.303, 23.72], [9.508, 5.806, 22.204], [1.67, 4.055, 23.298], [3.168, 5.659, 18.436], [5.672, 0.545, 21.713], [0.602, 7.049, 14.82], [5.622, 5.794, 23.67], [10.716, 0.45, 19.591], [1.51, 1.252, 15.262], [0.632, 7.557, 19.614], [5.896, 7.615, 19.587], [5.618, 2.301, 23.667], [1.246, 1.123, 18.016], [1.746, 5.883, 19.965], [1.675, 7.556, 23.308], [1.67, 0.555, 23.303], [9.722, 5.878, 20.047], [4.259, 9.302, 22.197], [8.065, 5.799, 23.729], [9.503, 2.306, 22.195], [6.979, 5.81, 19.954], [10.875, 9.314, 23.689], [4.254, 2.302, 22.19], [4.735, 0.105, 17.768], [1.12, 3.611, 12.821], [7.286, 7.452, 18.056], [3.236, 9.105, 18.151], [4.461, 5.64, 20.064], [6.915, 4.05, 23.296], [8.475, 2.533, 17.857], [9.512, 9.306, 22.209], [3.144, 7.554, 21.913], [0.551, 4.19, 19.561], [10.024, 9.704, 16.432], [7.195, 9.773, 16.545], [6.937, 9.488, 19.435], [7.279, 4.211, 18.05], [4.793, 8.694, 15.886], [1.459, 3.771, 15.973], [5.339, 0.656, 14.858], [2.17, 9.482, 16.535], [3.351, 5.603, 16.22], [5.541, 10.05, 16.214], [4.419, 7.466, 18.265], [11.025, 0.806, 16.436], [7.98, 2.048, 11.494], [6.237, 2.179, 14.916], [4.438, 9.347, 20.069], [9.736, 4.229, 18.03], [5.032, 3.466, 14.959], [9.785, 2.068, 16.275], [4.864, 4.814, 16.136], [1.194, 1.088, 12.378], [0.905, 5.38, 13.773], [9.717, 3.058, 14.182]]}, "run_times": ["melt and quench of 2 cells with the learned potential PET-MAD, 64 runs (164 atoms): 2,254 to 5,257 s each on 4 vCPUs (AMD EPYC, Intel Xeon).", "r²SCAN relaxation, 126 runs (164 atoms): 85 to 1,202 s each on 16 vCPUs (AMD EPYC, Intel Xeon).", "HSE06 single point, 4 runs (164 atoms): 884 to 1,703 s each on 16 vCPUs (Intel Xeon)."]}